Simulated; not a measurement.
{"formula": "AcCuSbH", "space_group": "P3m1", "property": "orbital make-up of the electronic states", "method": {"name": "r²SCAN, with Löwdin's projections of the states", "program": "our DFT code", "known_error": "In our tests on 61 crystals, our DFT code and VASP agreed within 0.05 eV on a centre and 1 point on a share nine times in ten, but another choice of orbitals often changes a share by 10 to 60% of itself, and typically moves a centre by 0.1 eV, or by 0.3 for an early metal's d and 0.7 for a metal's p."}, "notes": ["Our DFT code projects the states on free atoms' orbitals, made orthogonal by Löwdin's method, and our own script averages over energy, so counts and shares are approximate.", "A shell's centre is the mean energy of the middle 80% of its filled states, over all its element's atoms, and its marks are the means around their 10% and 90% points. Its count includes its share of the bonds, so a formally empty shell has one too.", "Energies are from the valence-band top, and states are counted down to −12 eV, or −17 for Ac 6d, Sb 5s and Sb 5p. A shell may have gaps between its marks, so its centre is a mean and needn't be a level. Weight in a distant band can pull a mark far out, and the centre too.", "The shares of the highest filled and the lowest empty state are means over any states that are degenerate with them. Those within 0.3 eV can differ, since a flatter band nearby can outweigh that state.", "The rest of the states lies in shells that aren't named, such as most elements' outer s, or in no orbital, as between the atoms. Most metals' empty p shells aren't projected on, so their neighbours' counts and shares take in part of that weight.", "The d shell of Ac is wide enough to take in part of the neighbours' states, so its weight in the filled states can be too high.", "The f shell of Ac is empty in the free atom, so its count is mixed in from other states, and its weight in the filled states depends much on the projection.", "r²SCAN puts the empty f levels of Ac too low, so their share of the lowest empty states can be too high.", "These states are calculated without spin–orbit coupling, which would split Sb 5p.", "The remaining notes are on the crystal's structure and ground state.", "With spin–orbit coupling a gap in r²SCAN is usually too narrow, so it needn't be nearer the real one than the gap without."], "caution": "The crystal's structure or ground state is in some doubt; see the notes after the results.", "values": {"filled_shells": {"Ac 6d": {"electrons_per_atom": 2.2, "centre_eV": null, "lower_mark_eV": null, "upper_mark_eV": -1.0}, "Ac 5f": {"electrons_per_atom": 0.5, "centre_eV": -3.04, "lower_mark_eV": -8.0, "upper_mark_eV": -0.8}, "Cu 3d": {"electrons_per_atom": 9.7, "centre_eV": -3.05, "lower_mark_eV": -4.0, "upper_mark_eV": -1.8}, "Sb 5s": {"electrons_per_atom": 1.5, "centre_eV": -9.56, "lower_mark_eV": -10.1, "upper_mark_eV": -7.2}, "Sb 5p": {"electrons_per_atom": 3.8, "centre_eV": -2.66, "lower_mark_eV": -4.9, "upper_mark_eV": -1.0}, "H 1s": {"electrons_per_atom": 1.1, "centre_eV": -4.94, "lower_mark_eV": -6.0, "upper_mark_eV": -1.4}}, "shares_within_0.3_eV_of_the_valence_band_top_percent": {"Sb 5p": 52, "Cu 3d": 21, "Ac 5f": 11, "Ac 6d": 10, "H 1s": 1, "the rest": 3}, "shares_within_0.3_eV_of_the_conduction_band_bottom_percent": {"Ac 6d": 43, "Ac 5f": 18, "Sb 5p": 11, "Sb 5s": 9, "H 1s": 2, "Cu 3d": 1, "the rest": 15}, "shares_of_the_highest_filled_state_percent": {"Sb 5p": 60, "Cu 3d": 22, "Ac 5f": 14, "Ac 6d": 2, "the rest": 3}, "shares_of_the_lowest_empty_state_percent": {"Ac 6d": 41, "Ac 5f": 19, "Sb 5p": 11, "Sb 5s": 10, "H 1s": 2, "Cu 3d": 1, "the rest": 16}}, "structure": {"cell": {"a": 4.474, "c": 4.742}, "sites": [["Ac", "1a", 0, 0, 0], ["Cu", "1b", "1/3", "2/3", 0.4158], ["Sb", "1c", "2/3", "1/3", 0.5229], ["H", "1b", "1/3", "2/3", 0.0643]], "relaxed_in": "r²SCAN", "starting_structure": "a calculated one from the Alexandria database"}, "ground_state": {"method": "r²SCAN", "program": "our DFT code", "energy_above_hull_meV_per_atom": 0, "magnetic_order": "none"}, "notes_on_the_results": {"notes": ["Part of Ac 6d lies far down, among the s bands, which pull its lower mark down to −8.4 eV, and can pull its centre too, which comes out at −3.35 eV, so neither is given as a value.", "The remaining notes are on the crystal's structure and ground state.", "Without spin–orbit coupling, a narrow gap in r²SCAN of a compound of Sb, Te, Hg or Tl can be too wide as well as too narrow."]}, "run_times": {"this_property": ["Our DFT code, r²SCAN single point with density of states (4 atoms, 384 k-points, 2,352-point k-mesh for the density of states): 51 s on 4 vCPUs (Intel Xeon)."]}}